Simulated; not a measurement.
{"formula": "LiBa2AlSi2", "space_group": "Ibam", "property": "electric field gradients and quadrupole couplings", "method": {"name": "r²SCAN", "program": "dft", "known_error": "In our tests on 74 crystals, 83 quadrupole couplings of various elements lay typically 10% from the measured ones, and within 25% four times in five, though small ones can be far off."}, "notes": ["The gradients are for atoms at rest. Vzz is the tensor's principal value of largest size. A coupling is the size of eQVzz/h, for the isotope's tabulated quadrupole moment Q (Stone, IAEA, INDC(NDS)-0833, 2021)."], "caution": "Some of these results are doubtful; see the notes after them.", "structure": {"cell": {"a": 6.514, "b": 15.207, "c": 6.445}, "sites": [["Li", "4a", 0, 0, 0.25], ["Ba", "8j", 0.2391, 0.1616, 0], ["Al", "4b", 0.5, 0, 0.25], ["Si", "8j", 0.2288, 0.4062, 0]], "relaxed_in": "r²SCAN", "starting_structure": "a calculated one from the Alexandria database"}, "values": {"sites": {"Li": {"Vzz_1e21_V_per_m2": 0.07, "asymmetry": 0.35, "isotope": "7Li", "quadrupole_coupling_size_MHz": 0.072, "highest_NQR_line_MHz": 0.037}, "Ba": {"Vzz_1e21_V_per_m2": 4.11, "asymmetry": 0.78, "isotope": "137Ba", "quadrupole_coupling_size_MHz": 23.4, "highest_NQR_line_MHz": 12.9}, "Al": {"Vzz_1e21_V_per_m2": 0.8, "asymmetry": 0.77, "Vzz_axis": "along c", "isotope": "27Al", "quadrupole_coupling_size_MHz": 2.83, "highest_NQR_line_MHz": 0.777}, "Si": {"Vzz_1e21_V_per_m2": -1.44, "asymmetry": 0.65}}}, "ground_state": {"method": "r²SCAN", "program": "dft", "energy_above_hull_meV_per_atom": 0, "magnetic_order": "none"}, "notes_on_the_results": {"notes": ["By Löwdin's projections, Al's p orbital along the axis of Vzz holds 0.60 electrons, and the two across it 0.69 each on average. These counts move charge from anions to cations, so they compare only between sites with like neighbours, and to about 0.03 electron. In our tests an imbalance of under 0.2 electron followed the gradient poorly.", "At Li, Ba and Si, a coarser mesh of k-points may change the gradient by up to a quarter, or by 0.04 × 10²¹ V/m² where it is small."]}, "run_times": {"this_property": ["r²SCAN single point with electric field gradients, 2 runs (12 atoms): 5 s (288 k-points) and 18 s (600 k-points) on 16 vCPUs (Intel Xeon).", "r²SCAN single point (12 atoms, 288 k-points): 13 s on 16 vCPUs (Intel Xeon).", "Together these used 9.6 vCPU-minutes."]}}